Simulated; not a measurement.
{"formula": "CaB2C2", "space_group": "I4/mcm", "property": "electric field gradients and quadrupole couplings", "method": {"name": "r²SCAN", "program": "dft", "known_error": "In our tests on 74 crystals, 83 quadrupole couplings of various elements lay typically 10% from the measured ones, and within 25% four times in five, though small ones can be far off."}, "notes": ["The gradients are for atoms at rest. Vzz is the tensor's principal value of largest size. A coupling is the size of eQVzz/h, for the isotope's tabulated quadrupole moment Q (Stone, IAEA, INDC(NDS)-0833, 2021)."], "structure": {"cell": {"a": 5.345, "c": 7.391}, "sites": [["Ca", "4a", 0, 0, 0.25], ["B", "8h", 0.1386, 0.6386, 0], ["C", "8h", 0.3404, 0.8404, 0]], "relaxed_in": "r²SCAN", "starting_structure": "a calculated one from the Materials Project"}, "values": {"sites": {"Ca": {"Vzz_1e21_V_per_m2": -0.37, "asymmetry": 0.0, "isotope": "43Ca", "quadrupole_coupling_size_MHz": 0.369, "highest_NQR_line_MHz": 0.079}, "B": {"Vzz_1e21_V_per_m2": 2.66, "asymmetry": 0.13, "Vzz_axis": "along c", "isotope": "11B", "quadrupole_coupling_size_MHz": 2.61, "highest_NQR_line_MHz": 1.31}, "C": {"Vzz_1e21_V_per_m2": 2.49, "asymmetry": 0.05}}}, "ground_state": {"method": "r²SCAN", "program": "dft", "energy_above_hull_meV_per_atom": 0, "magnetic_order": "none"}, "notes_on_the_results": {"notes": ["By Löwdin's projections, B's p orbital along the axis of Vzz holds 0.63 electrons, and the two across it 0.82 each on average. These counts move charge from anions to cations, so they compare only between sites with like neighbours, and to about 0.03 electron. So small an imbalance says little about the gradient.", "The remaining notes are on the crystal's structure and ground state.", "At its size, the gap in r²SCAN is typically 20 to 40% too narrow, by our tests, and can be under half the real one."]}, "run_times": {"this_property": ["r²SCAN single point with electric field gradients (10 atoms, 7×7×7 k-mesh): 2 s on 4 vCPUs (AMD EPYC).", "r²SCAN single point (10 atoms, 7×7×7 k-mesh): 3 s on 4 vCPUs (AMD EPYC).", "Together these used 20 vCPU-seconds."]}}